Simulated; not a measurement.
{"formula": "B4C", "space_group": "Cm", "property": "the elastic constants, and the bulk, shear and Young's moduli", "method": {"name": "small strains, starting from the crystal as relaxed in r²SCAN+D3", "program": "our DFT code", "run_in": "r²SCAN+D3", "as_run": ["Our DFT code strained the relaxed crystal, in r²SCAN+D3."], "by_quantity": ["elastic constant C₁₁, elastic constant C₁₂, elastic constant C₁₃, elastic constant C₃₃, elastic constant C₄₄, elastic constant C₆₆: r²SCAN+D3; in the model cell's axes, which needn't be the real crystal's"], "in_general": "The cell is strained slightly along each independent direction, its atoms are relaxed, and the elastic constants are read from the stresses, in the ground state's own method and magnetic order. The moduli are Hill's means for a dense polycrystal at 0 K. They say how a perfect crystal gives at first, and nothing of when it yields or breaks. Our DFT code, VASP or ABINIT gives the forces and stresses, and our own scripts fit the constants to them. Outside our DFT code they also relax the atoms, and they correct VASP's stress for its cutoff.", "caveats": ["Real boron carbide has mostly B₁₁C icosahedra and C–B–C chains, and is rhombohedral because the C takes different places in different icosahedra. In this ordered monoclinic model it always takes the same."]}, "notes": ["Our DFT code strained the relaxed crystal, in r²SCAN+D3."], "structure": {"cell": {"a": 8.728, "b": 5.579, "c": 5.03, "beta": 118.77}, "sites": [["B", "2a", 0, 0, 0], ["B", "2a", 0.1851, 0, 0.6569], ["B", "2a", 0.3833, 0, 0.6312], ["B", "2a", 0.6939, 0, 0.8082], ["B", "4b", 0.0247, 0.1625, 0.3242], ["B", "4b", 0.1327, 0.2568, 0.1185], ["B", "4b", 0.2508, 0.2544, 0.5142], ["B", "4b", 0.3566, 0.161, 0.3039], ["C", "2a", 0.1965, 0, 0.9944], ["C", "2a", 0.5726, 0, 0.9233], ["C", "2a", 0.8179, 0, 0.7008]], "relaxed_in": "r²SCAN+D3", "starting_structure": "a calculated one from the Materials Project"}, "values": {"bulk_modulus_in_GPa": 248, "shear_modulus_in_GPa": 214, "Young's_modulus_in_GPa": 499}, "notes_on_the_results": {"notes": ["Elastic constants in GPa (atoms relaxed under strains of about 1%, x along a and y in the plane of a and b): C₁₁ = 526, C₁₂ = 98.4, C₁₃ = 92.5, C₂₂ = 574, C₂₃ = 89.2, C₃₃ = 583, C₄₄ = 217, C₅₅ = 207, C₆₆ = 199, C₁₅ = −35.0, C₂₅ = 52.6, C₃₅ = 37.1, C₄₆ = 36.9.", "A polycrystal, by Hill's mean: bulk modulus 248 GPa, shear modulus 214 GPa, Young's modulus 499 GPa, Poisson's ratio 0.17."]}, "run_times": {"this_calculation": ["Our DFT code, r²SCAN+D3 relaxation in a fixed cell for the elastic constants, 9 runs (15 atoms, 180 k-points): from 10 s (5 steps) to 1.7 min (6 steps) on 16 vCPUs, summing to 4.3 min."]}}